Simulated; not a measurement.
{"formula": "C8H12Br2O", "space_group": "P-1", "property": "Bader charges", "method": {"name": "r²SCAN+rVV10, with Bader's analysis of the density", "program": "our DFT code", "known_error": "In our tests on over 100 crystals, our DFT code's and VASP's mean charges of an element differed by 0.01 e in the median, and by about 0.3 e at most, in perchlorates, where our DFT code's match a calculation with all the electrons."}, "notes": ["Sites are numbered by element in the order of the structure's list, and are given only where an element's atoms differ by 0.05 e or more.", "A Bader charge is not an oxidation state: in a salt it's usually smaller, and in an alloy it also counts how the atoms share the space.", "Our own script averages the atoms' charges, and gives any maximum of the density on a bond between two like atoms of a non-metal or metalloid to those atoms.", "The remaining notes are on the crystal's structure and ground state.", "In a crystal of molecules, the gap in r²SCAN+rVV10 was typically 35 to 45% narrower than by G₀W₀ in our tests."], "values": {"mean_charges_e": {"C": 0.12, "H": 0.04, "O": -1.07, "Br": -0.19}, "charges_of_unlike_sites_e": {"C1": -0.01, "C2": -0.01, "C3": 0.5, "C4": 0.48, "C5": -0.01, "C6": -0.02, "C7": 0.02, "C8": 0.03, "H1": 0.04, "H2": 0.02, "H3": 0.02, "H4": 0.05, "H5": 0.05, "H6": 0.04, "H7": 0.01, "H8": 0.08, "H9": 0.06, "H10": 0.03, "H11": 0.05, "H12": 0.04}, "mean_basin_volumes_Å3": {"C": 7.7, "H": 6.2, "O": 13.2, "Br": 33.8}}, "structure": {"cell": {"a": 7.489, "b": 7.595, "c": 8.355, "alpha": 111.75, "beta": 100.22, "gamma": 89.91}, "sites": [["C", "2i", 0.002, 0.268, 0.1181], ["C", "2i", 0.0299, 0.7838, 0.7283], ["C", "2i", 0.1425, 0.297, 0.4084], ["C", "2i", 0.1469, 0.4361, 0.2024], ["C", "2i", 0.3057, 0.1743, 0.3911], ["C", "2i", 0.3269, 0.4128, 0.1361], ["C", "2i", 0.3834, 0.1209, 0.2244], ["C", "2i", 0.4622, 0.2961, 0.2046], ["H", "2i", 0.0569, 0.9356, 0.7627], ["H", "2i", 0.0489, 0.1499, 0.0172], ["H", "2i", 0.1213, 0.6896, 0.9455], ["H", "2i", 0.0909, 0.5657, 0.1935], ["H", "2i", 0.117, 0.3393, 0.5419], ["H", "2i", 0.1436, 0.7117, 0.6728], ["H", "2i", 0.2826, 0.0373, 0.1086], ["H", "2i", 0.3911, 0.5522, 0.164], ["H", "2i", 0.4146, 0.2436, 0.504], ["H", "2i", 0.4377, 0.7463, 0.8807], ["H", "2i", 0.4937, 0.0293, 0.2348], ["H", "2i", 0.4625, 0.6091, 0.6668], ["O", "2i", 0.1913, 0.4691, 0.3868], ["Br", "2i", 0.2397, 0.9383, 0.424], ["Br", "2i", 0.2741, 0.3035, 0.8739]], "relaxed_in": "r²SCAN+rVV10", "starting_structure": "a measured one from the Crystallography Open Database"}, "ground_state": {"method": "r²SCAN+rVV10", "program": "our DFT code", "energy_above_hull_meV_per_atom": 128, "magnetic_order": "none"}, "notes_on_the_results": {"notes": ["The remaining notes are on the crystal's structure and ground state.", "Its volume ends 7% smaller than in the measured structure from which it began. The calculation leaves out thermal and zero-point expansion."]}, "run_times": {"this_property": ["Our DFT code, r²SCAN+rVV10 single point with Bader charges (46 atoms, 100 k-points): 28 s on 16 vCPUs (AMD EPYC)."]}}